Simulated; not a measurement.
{"material": "amorphous SiO₂/largely crystalline HfO₂ with an oxide layer of 50% Ce and 50% Gd, at 10.9×10¹⁴ cations/cm²", "family": "thinner and thicker dipole layers between amorphous silica and largely crystalline hafnia", "design": {"dopant": "Ce", "codopant": "Gd", "share": 50, "cations": 12}, "added_cations_1e14_per_cm2": {"Ce": 5.44, "Gd": 5.44}, "method": "Learned potentials made this structure. NEP89 quenched the two films, and PET-MAD relaxed them, and then, with every mass set to 25 u, melted the middle of the stack at 5000 K, held it at 3200 K for 4.5 ps, cooled it to 1400 K in 9 ps and then to 100 K, and relaxed it. r²SCAN in VASP at 420 eV (PAW, Γ point, dipole correction) then relaxed it for up to 12 steps, towards 0.12 eV/Å. Atoms tagged 0 stayed where the potentials put them, and those tagged 2 moved as one body. A threshold shift is the vacuum step of a blank, which is the same stack with a layer of HfO₂, less this stack's. The learned potential is poor for open 4f shells, so it melted Y in place of Gd, and only the DFT relaxation tells the two apart. There Gd is trivalent, with its 4f electrons held in the core, so their levels are left out of the gap. Our DFT code has no PAW file of Eu, Gd or Yb with 4f in the core, so VASP calculated these cells. The undoped ones are our DFT code's. The blank's layer has as many cations as this one. What HSE06 adds to the blank is taken from a blank with eight. No cell was tested for whether bonds still join the silica to the hafnia.", "check_against_measurements": "At this dose the method failed its check. With La, Al and Y, mean shifts from the blank were 0.37 V off, where predicting no shift gives 0.29, though the three came out in the measured order. From the stack with no layer, which wasn't the check's zero, they were 0.20 V off. The measured values were interpolated or scaled from other doses, and the other elements and quantities are unchecked at this one. No measured shift was compared for Ce. Measured with Gd alone, in other stacks: about −0.35 V from a cap of unknown dose, though +0.11 V without the gate's silicon overlayer (Caraveo-Frescas et al., Applied Physics Letters, 2012).", "limits": "There is no silicon channel, gate metal or fixed charge, and the layer was put at the interface by hand. The potentials have no explicit long-range electrostatics. PET-MAD's energies favour large dipoles more than r²SCAN's do, so it probably exaggerates differences between layers. The slab's free faces can set its gap. The melt's height is fixed by an assumed volume for each oxide, which the added thickness mostly repeats.", "note": "This is one small glass. Its step scatters from glass to glass by 0.6 to 1.2 V, depending on the layer, so only the mean of many is a prediction. A state's shares are of its weight inside VASP's PAW spheres, and another division would give other shares.", "zero_of_the_shifts": "The blank only adds HfO₂ to HfO₂, which should shift nothing, yet its vacuum step lies 0.41 ± 0.05 V from that of the stack with no layer, for an unknown cause. So the zero of these shifts is unsure by about that much, and those from the blank were mostly more negative than the measured ones.", "threshold_shift_of_all_cells_V": {"mean": -0.702, "standard_error": 0.07, "cells": 125, "mean_from_the_stack_with_no_layer": -0.285}, "r2SCAN": {"vacuum_step_hafnia_less_silica_eV": -1.832, "slab_gap_eV": 1.228, "highest_filled_state_shares": {"Si": 0.01, "O": 0.91, "Hf": 0.0, "Ce": 0.05, "Gd": 0.04}, "lowest_empty_state_shares": {"Si": 0.0, "O": 0.01, "Hf": 0.0, "Ce": 0.99, "Gd": 0.0}, "threshold_shift_V": -0.73, "largest_force_left_eV_per_angstrom": 0.246, "dopants": {"Ce": {"effective_coordination_number": 4.58, "oxygen_bond_angstrom": 2.195, "share_of_its_oxygens_on_Si": 0.43, "share_of_its_oxygens_on_Hf": 0.47}, "Gd": {"effective_coordination_number": 5.49, "oxygen_bond_angstrom": 2.302, "share_of_its_oxygens_on_Si": 0.61, "share_of_its_oxygens_on_Hf": 0.32}}, "Si_O_Si_bridges": 36, "oxygens_on_one_Si": 24, "O_O_bonds": 0}, "structure_from_the_learned_potentials": {"cell_angstrom": [10.5, 10.5, 31.0], "elements": "Si O O O O O Si Si Si O O Si O O O O Si O Si O O Si Si O O O Si O O Si O O Si Si O Si O Si O O Si Si Si O O O O O Si O O O O O O O O O Si O O O Si O Si O Si O O O Si O Hf Hf Hf O O O O O O O O O O O O Hf Hf Hf O O Hf Hf Hf O Hf Hf O Hf Hf O O O O O Hf O O O Hf Hf O Hf O O O Hf O Hf O O O O O O O O Hf O O O O O O Hf Hf Hf O Hf O O O O O O Ce O Gd Ce O O O O O O Gd Ce Gd O Ce O Gd O Gd O Ce O O O O Gd O O Ce O O", "tags": "111000101110100101011000000101000111100011001001010100101011011010010101222211222112211111121122212121211122111121112212211112222212212122211122111111111111111111111111111111111", "positions_angstrom": [[0.476, 5.153, 10.396], [9.408, 5.136, 9.868], [5.369, 10.106, 10.526], [1.648, 9.165, 5.734], [3.771, 7.743, 5.357], [7.476, 1.032, 5.998], [1.262, 4.769, 15.978], [8.667, 5.42, 8.411], [2.993, 0.887, 16.641], [10.235, 10.139, 14.48], [5.696, 4.34, 10.96], [5.131, 8.196, 6.144], [6.443, 1.549, 13.262], [7.151, 5.95, 8.291], [3.136, 3.356, 7.3], [5.098, 8.772, 15.535], [9.757, 3.975, 6.388], [2.934, 6.386, 12.184], [4.71, 3.02, 7.272], [8.092, 3.851, 12.891], [1.579, 4.324, 9.482], [0.182, 9.459, 6.351], [2.316, 7.725, 6.053], [6.136, 0.165, 8.02], [9.752, 8.157, 6.013], [8.655, 4.036, 7.577], [6.038, 0.501, 6.46], [0.956, 6.114, 16.771], [9.465, 2.635, 5.583], [1.418, 3.924, 13.171], [4.958, 1.707, 6.334], [1.26, 6.576, 5.634], [10.224, 6.617, 6.198], [2.312, 7.383, 11.123], [4.024, 10.454, 13.263], [5.526, 2.864, 10.39], [7.725, 9.439, 14.3], [5.891, 5.716, 7.302], [1.317, 1.88, 8.601], [0.708, 3.971, 7.105], [6.552, 0.308, 9.642], [3.786, 7.767, 15.559], [0.189, 0.71, 8.76], [9.818, 6.382, 7.77], [8.79, 1.366, 12.142], [0.458, 9.828, 7.926], [9.933, 0.17, 5.635], [6.791, 1.831, 10.207], [9.016, 1.282, 6.351], [0.993, 6.69, 10.456], [6.062, 6.858, 6.128], [10.437, 0.4, 10.298], [9.345, 1.273, 7.972], [4.539, 5.926, 8.193], [3.487, 7.673, 9.989], [2.402, 7.455, 7.663], [2.045, 8.855, 11.703], [9.585, 5.311, 5.46], [7.909, 2.284, 13.212], [4.375, 2.118, 11.278], [4.741, 8.423, 7.714], [4.245, 6.443, 14.78], [9.2, 9.04, 13.789], [5.104, 2.772, 8.816], [9.094, 0.1, 11.201], [5.697, 9.625, 5.637], [1.774, 3.389, 8.171], [0.508, 4.512, 11.903], [5.662, 4.224, 6.702], [2.345, 8.398, 15.178], [3.788, 7.325, 8.47], [7.967, 10.129, 10.098], [4.48, 4.435, 25.203], [7.98, 9.688, 25.222], [6.229, 1.771, 24.107], [7.98, 0.656, 23.829], [10.11, 9.333, 17.721], [1.999, 0.984, 12.073], [6.231, 8.393, 25.591], [4.481, 3.182, 23.619], [7.983, 8.437, 23.636], [1.704, 9.083, 19.478], [7.287, 10.33, 21.116], [6.227, 5.582, 25.636], [6.226, 0.337, 25.643], [3.325, 10.062, 17.518], [6.236, 6.808, 18.063], [1.029, 8.414, 21.327], [4.319, 3.265, 21.462], [6.256, 0.99, 19.896], [6.219, 7.594, 21.842], [4.48, 0.655, 23.822], [10.375, 1.643, 15.32], [2.926, 5.899, 20.186], [4.479, 9.689, 25.218], [0.979, 0.656, 23.822], [0.979, 4.437, 25.209], [8.185, 8.664, 21.57], [4.482, 8.435, 23.635], [6.261, 6.39, 20.012], [7.978, 4.435, 25.207], [0.973, 6.675, 19.99], [2.729, 0.339, 25.639], [7.608, 5.044, 20.808], [6.202, 2.323, 21.835], [9.151, 4.994, 18.479], [2.731, 7.025, 24.116], [9.726, 3.143, 25.582], [9.905, 9.559, 20.958], [5.476, 4.234, 14.206], [4.298, 8.624, 21.549], [0.913, 2.854, 21.488], [9.732, 8.396, 25.592], [8.135, 3.196, 21.433], [7.9, 2.277, 19.645], [2.78, 1.911, 21.939], [7.98, 5.911, 23.823], [9.729, 1.774, 24.111], [2.792, 7.182, 21.96], [9.731, 7.026, 24.117], [2.731, 5.584, 25.637], [2.426, 4.289, 21.264], [7.995, 5.11, 15.737], [9.768, 7.194, 21.999], [10.007, 4.266, 21.138], [2.731, 3.144, 25.574], [0.975, 3.183, 23.625], [9.731, 0.338, 25.643], [2.73, 1.772, 24.105], [7.979, 3.183, 23.622], [4.541, 2.286, 19.658], [9.729, 5.584, 25.637], [0.981, 5.908, 23.823], [2.604, 9.721, 21.733], [0.98, 8.434, 23.635], [9.521, 5.944, 20.158], [0.98, 9.69, 25.218], [6.23, 7.026, 24.115], [6.228, 3.141, 25.576], [3.926, 3.373, 17.56], [4.386, 7.436, 19.898], [0.072, 3.634, 16.206], [4.481, 5.908, 23.818], [2.73, 8.396, 25.589], [2.509, 1.886, 17.864], [9.645, 1.948, 22.064], [4.808, 5.499, 12.693], [8.093, 7.474, 19.95], [9.222, 5.355, 13.942], [3.274, 0.265, 10.885], [0.783, 1.559, 19.97], [4.873, 5.064, 20.831], [8.549, 2.115, 14.734], [3.637, 7.413, 17.15], [4.25, 1.706, 16.027], [1.005, 5.073, 14.326], [1.805, 9.867, 13.666], [5.918, 9.436, 13.259], [5.903, 5.634, 16.066], [0.697, 2.604, 13.763], [2.652, 0.497, 19.762], [9.527, 7.488, 13.986], [4.451, 2.264, 13.776], [1.814, 0.727, 15.562], [5.275, 8.856, 17.833], [5.874, 3.867, 17.308], [8.377, 3.59, 17.221], [5.893, 7.48, 12.724], [4.745, 10.04, 20.127], [9.478, 1.561, 17.218], [2.994, 3.786, 12.995], [1.458, 8.1, 17.346], [3.233, 4.846, 18.617], [2.738, 4.1, 16.113], [9.335, 0.188, 18.861], [9.365, 9.33, 12.162], [6.845, 10.452, 18.343]]}, "structure_after_r2SCAN": {"cell_angstrom": [10.5, 10.5, 31.0], "elements": "Si O O O O O Si Si Si O O Si O O O O Si O Si O O Si Si O O O Si O O Si O O Si Si O Si O Si O O Si Si Si O O O O O Si O O O O O O O O O Si O O O Si O Si O Si O O O Si O Hf Hf Hf O O O O O O O O O O O O Hf Hf Hf O O Hf Hf Hf O Hf Hf O Hf Hf O O O O O Hf O O O Hf Hf O Hf O O O Hf O Hf O O O O O O O O Hf O O O O O O Hf Hf Hf O Hf O O O O O O Ce O Gd Ce O O O O O O Gd Ce Gd O Ce O Gd O Gd O Ce O O O O Gd O O Ce O O", "tags": "111000101110100101011000000101000111100011001001010100101011011010010101222211222112211111121122212121211122111121112212211112222212212122211122111111111111111111111111111111111", "positions_angstrom": [[0.458, 5.139, 10.368], [9.399, 5.121, 9.863], [5.395, 10.057, 10.489], [1.648, 9.165, 5.734], [3.771, 7.743, 5.357], [7.476, 1.032, 5.998], [1.364, 4.426, 15.928], [8.667, 5.42, 8.411], [3.027, 0.571, 16.512], [10.299, 9.968, 14.253], [5.749, 4.363, 10.866], [5.131, 8.196, 6.144], [6.387, 1.318, 13.324], [7.151, 5.95, 8.291], [3.136, 3.356, 7.3], [5.125, 8.508, 15.472], [9.757, 3.975, 6.388], [2.817, 6.757, 12.384], [4.71, 3.02, 7.272], [8.023, 3.6, 12.802], [1.579, 4.29, 9.505], [0.182, 9.459, 6.351], [2.316, 7.725, 6.053], [6.136, 0.165, 8.02], [9.752, 8.157, 6.013], [8.655, 4.036, 7.577], [6.038, 0.501, 6.46], [1.075, 5.693, 16.837], [9.465, 2.635, 5.583], [1.381, 3.83, 13.078], [4.958, 1.707, 6.334], [1.26, 6.576, 5.634], [10.224, 6.617, 6.198], [2.268, 7.444, 11.055], [4.066, 10.056, 13.107], [5.607, 2.865, 10.362], [7.809, 9.19, 14.26], [5.891, 5.716, 7.302], [1.317, 1.88, 8.601], [0.708, 3.971, 7.105], [6.568, 0.272, 9.613], [3.814, 7.506, 15.502], [0.189, 0.71, 8.76], [9.818, 6.382, 7.77], [8.711, 1.103, 12.184], [0.458, 9.828, 7.926], [9.933, 0.17, 5.635], [6.837, 1.794, 10.176], [9.016, 1.282, 6.351], [1.009, 6.655, 10.4], [6.062, 6.858, 6.128], [10.439, 0.418, 10.31], [9.345, 1.273, 7.972], [4.539, 5.926, 8.193], [3.548, 7.535, 10.019], [2.402, 7.455, 7.663], [1.904, 8.998, 11.308], [9.585, 5.311, 5.46], [7.84, 2.063, 13.216], [4.485, 2.106, 11.284], [4.741, 8.423, 7.714], [4.237, 6.2, 14.685], [9.25, 8.834, 13.642], [5.104, 2.772, 8.816], [9.088, -0.045, 11.134], [5.697, 9.625, 5.637], [1.774, 3.389, 8.171], [0.438, 4.525, 11.89], [5.662, 4.224, 6.702], [2.362, 8.134, 15.168], [3.788, 7.325, 8.47], [7.991, 10.062, 9.984], [4.524, 4.104, 24.998], [8.024, 9.356, 25.016], [6.274, 1.439, 23.901], [8.024, 0.324, 23.623], [9.972, 8.858, 17.366], [2.281, 0.98, 12.329], [6.276, 8.062, 25.385], [4.525, 2.851, 23.413], [8.028, 8.105, 23.43], [1.353, 8.973, 19.291], [6.926, 9.825, 21.255], [6.272, 5.251, 25.43], [6.271, 0.005, 25.437], [3.272, 9.732, 17.402], [6.265, 6.417, 17.943], [0.994, 8.116, 21.134], [4.357, 2.931, 21.279], [6.314, 0.59, 19.868], [6.237, 7.131, 21.693], [4.524, 0.323, 23.616], [10.464, 1.389, 15.112], [2.971, 5.577, 20.009], [4.524, 9.358, 25.013], [1.024, 0.325, 23.616], [1.024, 4.105, 25.003], [8.153, 8.294, 21.402], [4.527, 8.103, 23.429], [6.297, 5.992, 19.869], [8.023, 4.103, 25.001], [1.027, 6.41, 19.788], [2.774, 0.008, 25.434], [7.657, 4.656, 20.558], [6.248, 1.994, 21.661], [9.233, 4.621, 18.3], [2.776, 6.694, 23.91], [9.771, 2.812, 25.376], [9.809, 9.262, 20.885], [5.403, 4.022, 14.034], [4.375, 8.304, 21.353], [0.951, 2.56, 21.305], [9.777, 8.064, 25.386], [8.208, 2.853, 21.256], [7.981, 1.801, 19.574], [2.819, 1.58, 21.744], [8.025, 5.579, 23.618], [9.774, 1.442, 23.905], [2.836, 6.867, 21.764], [9.776, 6.695, 23.911], [2.776, 5.252, 25.431], [2.473, 3.95, 21.044], [8.063, 4.795, 15.604], [9.801, 6.852, 21.806], [10.044, 3.95, 20.956], [2.776, 2.812, 25.368], [1.02, 2.852, 23.419], [9.775, 0.007, 25.438], [2.774, 1.441, 23.899], [8.024, 2.852, 23.416], [4.632, 1.934, 19.5], [9.774, 5.252, 25.431], [1.026, 5.576, 23.617], [2.636, 9.344, 21.461], [1.025, 8.102, 23.429], [9.557, 5.594, 19.938], [1.024, 9.359, 25.012], [6.275, 6.694, 23.909], [6.273, 2.81, 25.37], [4.039, 3.008, 17.442], [4.427, 7.113, 19.733], [0.218, 3.247, 16.137], [4.526, 5.577, 23.612], [2.774, 8.064, 25.383], [2.552, 1.592, 17.726], [9.708, 1.629, 21.883], [4.695, 5.43, 12.575], [8.117, 7.104, 19.782], [9.221, 5.151, 13.75], [3.321, 0.307, 10.842], [0.827, 1.31, 19.787], [4.895, 4.73, 20.702], [8.569, 1.944, 14.723], [3.683, 7.094, 17.076], [4.349, 1.34, 15.966], [1.034, 4.878, 14.332], [1.884, 9.461, 13.511], [5.991, 9.228, 13.216], [5.93, 5.311, 15.906], [0.609, 2.504, 13.582], [2.661, 0.206, 19.591], [9.672, 7.304, 13.82], [4.31, 2.092, 13.697], [1.897, 0.518, 15.359], [5.342, 8.505, 17.772], [5.971, 3.49, 17.148], [8.455, 3.199, 16.992], [6.006, 7.189, 12.725], [4.716, 9.702, 19.86], [9.602, 1.182, 17.022], [2.936, 3.761, 12.79], [1.44, 7.755, 17.27], [3.397, 4.511, 18.476], [2.86, 3.748, 15.962], [9.477, -0.234, 18.622], [9.321, 9.111, 12.004], [7.061, 10.031, 18.389]]}, "run_times": ["melt and quench of 2 cells with the learned potential PET-MAD, 64 runs (177 atoms): 2,506 to 5,642 s each on 4 vCPUs (AMD EPYC, Intel Xeon).", "r²SCAN relaxation in VASP, 128 runs (177 atoms): 2,319 to 20,330 s each on 16 vCPUs (AMD EPYC, Intel Xeon).", "HSE06 single point in VASP, 4 runs (177 atoms): 1,984 to 5,320 s each on 16 vCPUs (AMD EPYC)."]}